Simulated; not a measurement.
{"formula": "Sc3Au2Zn2", "space_group": "Cmmm", "property": "electric field gradients and quadrupole couplings", "method": {"name": "r²SCAN", "program": "dft", "known_error": "These runs use's own PAW data, which differ from the ground state's."}, "notes": ["The gradients are for atoms at rest. Vzz is the tensor's principal value of largest size. A coupling is the size of eQVzz/h, for the isotope's tabulated quadrupole moment Q (Stone, IAEA, INDC(NDS)-0833, 2021). A site's number counts its element's sites in the structure's order.", "Spin–orbit coupling is left out, which can move the gradients at and beside Au. In our tests it moved some heavy elements' by next to nothing, and Bi's in Bi₂Se₃ by over half."], "caution": "Some of these results are doubtful; see the notes after them.", "values": {"sites": {"Sc1": {"Vzz_1e21_V_per_m2": 2.01, "asymmetry": 0.01, "isotope": "45Sc", "quadrupole_coupling_size_MHz": 10.7, "highest_NQR_line_MHz": 2.29}, "Sc2": {"Vzz_1e21_V_per_m2": -1.82, "asymmetry": 0.73, "isotope": "45Sc", "quadrupole_coupling_size_MHz": 9.71, "highest_NQR_line_MHz": 1.96}, "Au": {"Vzz_1e21_V_per_m2": 15.4, "asymmetry": 0.05, "Vzz_axis": "along c", "isotope": "197Au", "quadrupole_coupling_size_MHz": 204, "highest_NQR_line_MHz": 102}, "Zn": {"Vzz_1e21_V_per_m2": 6.36, "asymmetry": 0.48, "isotope": "67Zn", "quadrupole_coupling_size_MHz": 18.8, "highest_NQR_line_MHz": 5.4}}}, "structure": {"cell": {"a": 4.039, "b": 19.349, "c": 3.275}, "sites": [["Sc", "2a", 0, 0, 0], ["Sc", "4i", 0, 0.1585, 0], ["Au", "4j", 0, 0.4224, 0.5], ["Zn", "4j", 0, 0.284, 0.5]], "relaxed_in": "r²SCAN", "starting_structure": "a calculated one from the Alexandria database"}, "ground_state": {"method": "r²SCAN", "program": "dft", "energy_above_hull_meV_per_atom": 98, "magnetic_order": "none"}, "notes_on_the_results": {"notes": ["By Löwdin's projections in the DFT code, Au's d orbitals hold 9.61 electrons, and dxy + dx²−y² − (dxz + dyz)/2 − dz² is −0.03, with z along the axis of Vzz. These counts move charge from anions to cations, so they compare only between sites with like neighbours, and to about 0.03 electron. A positive imbalance makes Vzz more positive, but uneven p orbitals, which aren't counted, often outweigh it.", "The gradient at Au is less sure than the known error says. Those of linear gold(I) were 11 to 38% too small, and those of square-planar gold(III) up to 1.9 mm/s off, most of all where the measured one is near zero.", "At Sc1, Sc2 and Zn, a coarser mesh of k-points may change the gradient by up to a quarter, or by 0.04 × 10²¹ V/m² where it is small."]}, "run_times": {"this_property": ["r²SCAN single point with electric field gradients (7 atoms, 3,060 k-points): 72 s on 4 vCPUs (Intel Xeon).", "r²SCAN single point with electric field gradients on a coarser k-mesh as a check (7 atoms, 1,440 k-points): 23 s on 4 vCPUs (Intel Xeon).", "r²SCAN single point (7 atoms, 720 k-points): 49 s on 4 vCPUs (Intel Xeon).", "Together these used 9.6 vCPU-minutes."]}}